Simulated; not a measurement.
{"step": "Cu(P(CH3)3)(Cp)* + H* → Cu(P(CH3)3)* + CpH*", "abbreviations": {"CpH": "cyclopentadiene, C5H6", "Cp": "cyclopentadienyl, C5H5"}, "face": "θ-CuAl₂(001)", "about": "Part of a network of reactions for the thermal atomic layer deposition of CuAl2 on itself. The slab was cut from the crystal at rev-vdW-DF2's lattice (a = 6.044, c = 4.870 Å), and is 7.1 Å thick, with its lowest 55% of atoms held and Al outermost. In rev-vdW-DF2 it had the lowest surface energy of 29 endings of 9 low-index faces that aren't polar, each in its smallest cell, at chemical potentials midway between those of the film's equilibria with its two neighbouring solids. In rev-vdW-DF2's tests of this slab with Cl, CO and an adatom, a finer k-mesh than the energies' moved an energy of adsorption by up to 0.07 eV (5.8%), a wider cell (where the site was the same) by 0.02 eV (1.8%), and more held layers by 0.10 eV (8.0%), where the percentages are of those energies' mean size. The film is taken to be this form of the crystal, though it may grow in another, or be amorphous.", "method": "Plane-wave PAW DFT in our DFT code. rev-vdW-DF2 made the structures and vibrations, from starts that learned potentials proposed, and r²SCAN+rVV10, optB88-vdW and RPBE are single points on those structures. optB88-vdW is close kin to rev-vdW-DF2, so their agreement shows little, and RPBE has no dispersion, so it binds large fragments too weakly. A star marks what is adsorbed. Each fragment is alone in its cell on a clean face, where a film that grows is crowded and rough. Energies are electronic, with no zero-point energy unless they say so. The slab is Al80Cu30, with its lowest 60 atoms held, in a cell of 1.83 nm² by 25 Å, with a dipole correction. Its k-mesh is 2×2 shifted for structures and 3×3 for energies, which are extrapolated from a Gaussian smearing of 0.2 eV. Each energy had a search for lower electronic states. rev-vdW-DF2's also tested for a magnet, and the other methods have spin only where it found one. Wavenumbers are with the slab held still, so by the reduced mass the stretch of a bond to one of its atoms is too low, by up to about half where that atom is much the lighter. Reactants and products are each at their lowest found, and apart, from runs that aren't among those timed here. For a metal complex that any cycle doses, a whole silane, H2, O2, O3 and N2O, that is only among the forms in which it lands from the gas. Atoms count as bonded within 1.22 times the sum of their covalent radii plus 0.1 Å, and hollows of different stacking aren't told apart.", "search": "The learned potential PET-MAD began 64 scans, and refined the lowest. Another learned potential climbed from 32 copies of the lowest tops. DFT tried 2 of the lowest paths, and a lower one may exist. Moves between sites and conformers are taken to be faster than the step. One calculator jumped between all these structures, which is the likely cause of any warning on its trajectory's energy.", "known_errors": ["Against 15 barriers of small molecules on Ru, Rh, Ir and NiAl, derived from measurements (three are those of functionals that match molecular beams, one of them RPBE), the mean absolute error was 0.41 eV (46% of the mean size) in rev-vdW-DF2, 0.50 (55%) in r²SCAN+rVV10, 0.35 (39%) in optB88-vdW and 0.16 (18%) in RPBE. On average rev-vdW-DF2 put the 7 from the gas 0.56 eV (77%) too low, the 5 splittings on the surface 0.29 eV (31%) too low and the 3 recombinations 0.28 eV (22%) too high. In rev-vdW-DF2, 29 differences between them of over 0.2 eV (0.87 on average) were 58% off, and 86% had the right sign. So rev-vdW-DF2 missed our pass mark (0.2 eV and 25%, with differences under 50% off and 85% right in sign). RPBE met it. Trends between faces are barely tested. No measured case had a halogen, a precursor or a large ligand, or was on Mo or a silicide.", "In all 26 whole reactions that were checked against tabulated enthalpies (of metal halides, carbonyls and RuO₄), all four methods put the way from the gaseous precursor to the film too far uphill, by a mean 1.6 to 1.9 eV a molecule (47% to 57% of the mean size). Their spread doesn't show this error, and how it's shared among the steps is unknown.", "A random 162 steps were searched again on PET-MAD alone, about three times as hard and from another seed. In rev-vdW-DF2 its top was over 0.1 eV lower (about 14% of a typical barrier) in 24, and that much higher in 11. Only 10 of the lower ones were converged saddles that lead to the products, and those were at most 0.5 eV lower.", "As a test of the program alone, VASP made r²SCAN+rVV10 single points on the same structures for 1099 steps of smaller fragments without spin. Its barriers differed from our DFT code's by a mean 0.004 eV (0.6% of their mean size), and by at most 0.03."], "outcome": "On the lowest proposed path DFT couldn't converge this step's saddle, so the barrier is only an estimate, which may be too high or too low. The top is no stationary point: DFT relaxed it with its reacting coordinates held where PET-MAD's path was highest, and with springs on any other bond within the adsorbate that was about to part. Its distances from the slab were held too, as a first relaxation slid away from that point or was otherwise unsound. ", "reaction_energy_eV": {"rev-vdW-DF2": -1.32, "r²SCAN+rVV10": -1.59, "optB88-vdW": -1.19, "RPBE": -1.36, "range": "0.40 eV, 29% of their mean size (0.40 eV without RPBE)", "signs": "agree"}, "in_rev-vdW-DF2": {"apart": {"Cu(P(CH3)3)(Cp)*": "Cu to 3 Al; C to 1 Al", "H*": "H to 1 Al", "Cu(P(CH3)3)*": "Cu to 4 Al and 1 Cu", "CpH*": "C to 1 Al (×2)"}, "at_the_top": {"bonds_to_the_slab_Å": {"Cu1–Al(s)": [2.32, 2.39, 2.89], "Cu1–Cu(s)": [2.69], "C15–Al(s)": [2.08], "H25–Al(s)": [1.78]}, "own_bonds_Å": {"Cu1–P6": 2.21, "C2–P6": 1.83, "P6–C7": 1.83, "P6–C11": 1.83, "C15–C17": 1.46, "C17–C19": 1.38, "C19–C21": 1.44, "C15–C23": 1.46, "C21–C23": 1.38, "Cu1–H25": 1.67}, "bader_charge_e": -1.49, "bader_charges_e": {"Cu1": -0.43, "C2": -0.55, "P6": 1.58, "C7": -0.54, "C11": -0.55, "C15": -0.52, "C17": -0.08, "C19": -0.06, "C21": -0.05, "C23": -0.08}, "work_function_eV": {"clean": 4.06, "with_it": 3.6}, "d_band_centre_of_the_bonded_atoms_when_clean_eV": -3.83, "largest_move_of_a_slab_atom_Å": 0.65, "wavenumbers_cm-1": "25i 38 46 64 70 89 104 110 118 145 156 158 185 196 212 227 234 243 265 270 343 495 576 612 649 685 710 716 721 768 777 814 820 823 826 849 869 928 930 935 967 982 1030 1036 1066 1108 1218 1261 1268 1284 1291 1356 1374 1392 1398 1403 1405 1407 1415 1423 1491 2919 2930 2946 2995 3001 3007 3020 3024 3027 3065 3096 3101 3115 3135", "structure_Å": "Cu1 0.00 0.00 1.50; C2 -2.92 0.13 3.23; H3 -3.00 -0.96 3.12; H4 -3.44 0.44 4.16; H5 -3.41 0.60 2.37; P6 -1.15 0.61 3.28; C7 -0.60 -0.17 4.84; H8 -0.60 -1.26 4.70; H9 0.42 0.15 5.09; H10 -1.28 0.09 5.67; C11 -1.20 2.40 3.64; H12 -1.75 2.61 4.57; H13 -1.70 2.91 2.80; H14 -0.18 2.79 3.72; C15 4.50 -0.21 2.46; H16 5.60 -0.21 2.51; C17 3.79 0.98 2.89; H18 4.10 2.00 2.69; C19 2.68 0.59 3.62; H20 1.94 1.27 4.03; C21 2.65 -0.85 3.69; H22 1.90 -1.45 4.19; C23 3.77 -1.34 3.05; H24 4.05 -2.39 2.95; H25 1.14 -1.11 2.03; Cu(s) -0.84 -0.87 -0.90; Al(s) 1.44 -1.38 0.30; Al(s) -1.06 1.52 -0.01; Al(s) 2.01 1.43 -0.01; Al(s) 4.39 -0.40 0.39"}}, "notes": ["Whatever has over nine atoms other than H is in a wider cell than the rest. Each energy is taken against its own cell's clean slab."], "run_times": ["a search for a fragment's poses with the learned potential PET-MAD (134 atoms): 1,659 s on 16 vCPUs (Intel Xeon).", "a search for a step's saddles with the learned potential PET-MAD (135 atoms): 6,051 s on 16 vCPUs (Intel Xeon).", "rev-vdW-DF2 search for a saddle and its ends in our DFT code, with the learned potential PET-MAD choosing the steps (135 atoms): 6,891 s on 16 vCPUs (AMD EPYC).", "rev-vdW-DF2 relaxation of a slab in our DFT code (110 atoms): 31 s on 16 vCPUs (AMD EPYC).", "rev-vdW-DF2 single point on a slab in our DFT code, with a search for lower electronic states, 3 runs (110 to 135 atoms): 31 to 241 s each on 16 vCPUs (AMD EPYC).", "r²SCAN+rVV10 single point on a slab in our DFT code, with a search for lower electronic states, 2 runs (110 to 135 atoms): 165 to 207 s each on 16 vCPUs (AMD EPYC).", "optB88-vdW single point on a slab in our DFT code, with a search for lower electronic states, 2 runs (110 to 135 atoms): 66 to 226 s each on 16 vCPUs (AMD EPYC, Intel Xeon).", "RPBE single point on a slab in our DFT code, with a search for lower electronic states, 2 runs (110 to 135 atoms): 41 to 70 s each on 16 vCPUs (AMD EPYC).", "searches for saddles and their ends with a learned potential, and not DFT (135 atoms): 39 s on one shared H100.", "rev-vdW-DF2 relaxation of a held top in our DFT code, with the learned potential PET-MAD choosing the steps (135 atoms): 184 s on 16 vCPUs (Intel Xeon).", "rev-vdW-DF2 force constants of an adsorbate by finite differences in our DFT code, 5 runs (135 atoms): 687 to 1,215 s each on 16 vCPUs (AMD EPYC, Intel Xeon)."]}